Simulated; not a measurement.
{"formula": "Ti2RhIrSb2", "space_group": "Pm", "property": "band gap", "method": {"name": "HSE06, without phonons or spin–orbit coupling, but for the values that name the coupling", "program": "dft", "known_error": "In our tests on 13 compounds of Ru, Rh or Os without moments, to which it gave under 2.3 eV, HSE06's gap was always wider than the measured one, by 0.35 eV on average."}, "notes": ["The change that spin–orbit coupling makes to the gap is from HSE06 made self-consistent with it."], "values": {"band_gap_eV": 1.59, "gap_type": "direct", "valence_top_at": "Γ", "conduction_bottom_at": "Γ", "least_direct_gap_eV": 1.59, "band_gap_with_spin_orbit_eV": 1.52, "least_direct_gap_with_spin_orbit_eV": 1.52}, "structure": {"cell": {"a": 7.498, "b": 4.329, "c": 14.353, "beta": 100.02}, "sites": [["Ti", "1a", 0, 0, 0], ["Ti", "1a", 0.2494, 0, 0.7491], ["Ti", "1a", 0.4991, 0, 0.4988], ["Ti", "1a", 0.7495, 0, 0.2492], ["Ti", "1b", 0.001, 0.5, 0.4997], ["Ti", "1b", 0.2507, 0.5, 0.2496], ["Ti", "1b", 0.5008, 0.5, 0.0001], ["Ti", "1b", 0.7509, 0.5, 0.7496], ["Rh", "1a", 0.0626, 0, 0.1875], ["Rh", "1a", 0.5629, 0, 0.6869], ["Rh", "1a", 0.8127, 0, 0.4366], ["Rh", "1b", 0.5631, 0.5, 0.1875], ["Ir", "1a", 0.3126, 0, 0.9371], ["Ir", "1b", 0.0624, 0.5, 0.6869], ["Ir", "1b", 0.3123, 0.5, 0.4367], ["Ir", "1b", 0.8128, 0.5, 0.937], ["Sb", "1a", 0.1226, 0, 0.3737], ["Sb", "1a", 0.3754, 0, 0.1258], ["Sb", "1a", 0.6246, 0, 0.8735], ["Sb", "1a", 0.8725, 0, 0.6232], ["Sb", "1b", 0.1256, 0.5, 0.8747], ["Sb", "1b", 0.3777, 0.5, 0.6251], ["Sb", "1b", 0.6274, 0.5, 0.3744], ["Sb", "1b", 0.8758, 0.5, 0.1258]], "relaxed_in": "r²SCAN", "starting_structure": "a calculated one from the Open Quantum Materials Database"}, "ground_state": {"method": "r²SCAN", "program": "dft", "energy_above_hull_meV_per_atom": 0, "band_gap_eV": 1.0, "band_gap_with_spin_orbit_eV": 0.92, "magnetic_order": "none"}, "run_times": {"this_property": ["HSE06 single point with band energies (24 atoms, 40 k-points, bands at 5 k-points): 94 s on 32 vCPUs (AMD EPYC).", "HSE06 single point (24 atoms, 8 k-points): 26 s on 16 vCPUs (AMD EPYC).", "HSE06+SOC single point (24 atoms, 8 k-points): 2.3 min on 32 vCPUs (AMD EPYC).", "Together these used 2.2 vCPU-hours."]}}